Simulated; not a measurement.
{"formula": "Rb3HClF", "space_group": "P2_1/m", "property": "effective masses", "method": {"name": "r²SCAN+rVV10 without spin–orbit coupling or phonons, as the bare bands' conductivity masses, averaged over each edge's carriers at 300 K", "program": "The DFT code and BoltzTraP2 26.3.1", "known_error": "We have no test on bands as narrow as its holes', whose masses depend strongly on the functional, and whose real carriers often hop as small polarons, while in our tests the electrons' masses of 12 semiconductors were 8% off HSE06's."}, "notes": ["A carrier's mass is the harmonic mean over directions.", "The distance to the next band is the least at one k-point, among the states within 0.1 eV of the edge.", "Values are capped at 50 mₑ. A heavier mass is only rough, and the interpolation's noise can make it far too light.", "Coordinates of k are in the reciprocal axes of the conventional cell.", "The remaining notes are on the crystal's structure and ground state.", "The gap in r²SCAN+rVV10 is typically 20 to 30% too narrow, by our tests."], "structure": {"cell": {"a": 7.403, "b": 4.272, "c": 10.901, "beta": 102.38}, "sites": [["Rb", "2e", 0.0377, 0.25, 0.1613], ["Rb", "2e", 0.2209, 0.25, 0.5164], ["Rb", "2e", 0.5637, 0.25, 0.1655], ["H", "2e", 0.2368, 0.25, 0.9489], ["Cl", "2e", 0.653, 0.25, 0.6884], ["F", "2e", 0.8709, 0.25, 0.3572]], "relaxed_in": "r²SCAN+rVV10", "starting_structure": "a calculated one from the Alexandria database"}, "values": {"electron_mass_mₑ": 0.62, "electron_masses_by_direction_mₑ": {"normal to the ab plane": 0.54, "along b": 0.57, "along a": 0.81}, "electron_density_of_states_mass_mₑ": 0.62, "effective_density_of_conduction_states_at_300_K_per_cm3": 1.2e+19, "conduction_bottom_at": "zone-boundary point k = (0, 0, 0.5)", "distance_to_the_next_conduction_band_eV": 0.83, "hole_mass_mₑ": 7.3, "hole_masses_by_direction_mₑ": {"along b": 3.3, "along a": 9.6, "normal to the ab plane": "over 50"}, "hole_density_of_states_mass_mₑ": 13, "effective_density_of_valence_states_at_300_K_per_cm3": 1.2e+21, "valence_top_at": "near k = (0, 0.38, 0)", "distance_to_the_next_valence_band_eV": 0.0}, "ground_state": {"method": "r²SCAN+rVV10", "program": "dft", "energy_above_hull_meV_per_atom": 28, "magnetic_order": "none"}, "notes_on_the_results": {"notes": ["Holes, whose edge lies at a point near k = (0, 0.38, 0): 3.29 mₑ along b, 9.57 along a and over 1500 normal to the ab plane, with a harmonic mean of 7.33. Their density-of-states mass, with all bands and valleys, is 13.2 mₑ. At the edge's own wavevector, the next band lies 0.17 eV lower. Among the states within 0.1 eV of the edge, that vertical distance falls to zero."]}, "run_times": {"this_property": ["r²SCAN+rVV10 single point with band energies, 5 runs (12 atoms, 30 k-points): from 10 s (bands at 48 k-points) to 24 s (bands at 320 k-points) on 16 vCPUs (Intel Xeon), summing to 79 s.", "r²SCAN+rVV10 single point with band energies (12 atoms, 30 k-points, bands at 1 k-point): 13 s on 4 vCPUs (Intel Xeon).", "BoltzTraP2, band interpolation and Boltzmann transport (12 atoms, 3 bands, 551 irreducible k-points): 4 s on 4 vCPUs (AMD EPYC).", "Together these used 22 vCPU-minutes."]}}